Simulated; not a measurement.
{"material": "amorphous Si₅₄Al₄₆ oxide", "family": "silicate glasses and oxynitrides", "design": {"base": "Si", "second": "Al", "second_percent": 46, "third": null, "third_percent": 0, "fourth": null, "fourth_percent": 0, "nitrogen": 0}, "nominal_atomic_percent": {"Al": 16.61, "O": 63.9, "Si": 19.49}, "method": "One cell of this glass, which learned potentials quenched from the melt and DFT then relaxed. One cell's values scatter about the glass's. Springs kept the hot anions from pairing. So fast a quench leaves more disorder than a real glass has, and the composition may really crystallise or unmix. VASP then calculated the cells in r²SCAN+rVV10 at one k-point, without spin. A cell counts as relaxed if no force is over 0.15 eV/Å. A learned potential proposes how the ions follow a strain or a field, and directions in which it slides are pinned. That can leave one cell's modulus a fifth too high. The moduli are Voigt's averages, an upper bound. Neighbours are counted within 1.32 times the cation's usual distance to its three nearest anions, and their means are over the cations. The mean bond length averages each kind of bond's median. The formation energy is from the elements' crystals and molecules, whose runs had their own cutoff and k-meshes, with no correction. The electrons' responses are plain r²SCAN's. The spectrum is of independent electrons on a finer mesh, with the empty bands raised by HSE06's shift. Tauc's line is fitted where α is 30,000 to 200,000 per cm, and no gap is given where it ends well below the cells' lowest transitions. The index is at 633 nm, from ε∞ in a finite field, with that spectrum's dispersion.", "check_against_measurements": {"summary": "Against measurements on dense films and bulk glasses of oxides and oxynitrides, this method's mean error, and its root-mean-square error in a change, were: density 1% low and 5% (45 cases); Young's modulus 18% low and 21% (29 cases); index 1% high and 3% (34 cases); dielectric constant κ 3% low and 37% (76 cases); Tauc gap 13% low and 23% (31 cases, and 1 with no value). Over amorphous materials of all sorts, they were 1% high and 2% for 50 bond lengths, and 1% high and 13% for 53 coordination numbers. No formation energy or thermal conductivity was compared.", "properties": {"density": {"bar": "met", "least_change_taken_as_resolved": "12%"}, "Young's modulus": {"bar": "missed, with an error in a change of 21% (23% among films), against a bar of 11% and 64% for predicting no change", "least_change_taken_as_resolved": "26%"}, "refractive index": {"bar": "missed, with an error in a change of 4.1% among films, against a bar of 3.5% and 19% for predicting no change", "least_change_taken_as_resolved": "7%"}, "dielectric constant κ": {"bar": "missed, with an error in a change of 37% (45% among films), against a bar of 15% and 90% for predicting no change", "least_change_taken_as_resolved": "45%"}, "Tauc gap": {"bar": "missed, with an error in a change of 23%, against a bar of 9% and 39% for predicting no change", "least_change_taken_as_resolved": "26%"}, "mean bond length": {"bar": "missed, with an error in a change of 2.7% among films, against a bar of 2% and 22% for predicting no change", "least_change_taken_as_resolved": "4%"}, "mean coordination number": {"bar": "missed, with an error in a change of 13% (15% among films), against a bar of 10% and 69% for predicting no change", "least_change_taken_as_resolved": "17%"}}}, "atoms_in_the_cell": {"Al": 16, "O": 62, "Si": 19}, "density_g_per_cm3": 2.515, "youngs_modulus_gpa": 72.193, "mean_coordination": 4.2, "mean_bond_length_angstrom": 1.707, "formation_energy_ev_per_atom": -3.024, "static_dielectric_constant": 5.395, "refractive_index": 1.536, "tauc_gap_ev": 6.266, "bulk_modulus_gpa": 50.192, "shear_modulus_gpa": 28.642, "electronic_dielectric_constant": 2.331, "hse06_gap_between_levels_at_gamma_ev": 5.811, "failures": [], "structure_from_the_learned_potential": {"cubic_cell_side_angstrom": 10.914, "positions_angstrom": {"Al": [[1.777, 3.787, 5.617], [2.492, 10.595, 1.797], [3.722, 2.736, 1.134], [6.212, 3.809, 10.896], [1.037, 3.475, 2.847], [4.71, 8.302, 2.205], [3.917, 6.857, 7.89], [8.254, 7.196, 3.669], [3.212, 8.95, 6.498], [7.929, 9.63, 4.717], [1.602, 0.475, 4.792], [5.719, 7.898, 5.249], [4.205, 5.695, 1.178], [7.354, 6.036, 0.969], [8.855, 3.492, 10.221], [3.674, 2.34, 4.161]], "O": [[9.847, 3.999, 8.926], [1.198, 7.133, 2.935], [7.947, 9.95, 0.34], [3.019, 1.129, 1.093], [3.101, 4.504, 0.56], [0.094, 6.191, 8.035], [8.091, 2.047, 7.205], [4.082, 9.939, 2.577], [3.412, 7.235, 1.581], [3.351, 9.035, 4.794], [5.601, 3.031, 1.549], [5.546, 8.331, 0.716], [2.813, 3.013, 2.753], [5.308, 1.798, 3.747], [6.178, 3.865, 6.839], [3.639, 9.534, 10.122], [3.694, 3.672, 5.446], [2.301, 7.662, 7.433], [0.677, 4.294, 1.343], [7.908, 4.479, 0.428], [5.562, 1.725, 8.065], [5.325, 7.417, 3.571], [9.587, 0.413, 2.149], [1.376, 10.351, 6.162], [7.888, 10.542, 6.18], [10.443, 2.647, 2.959], [8.39, 7.362, 0.677], [1.072, 4.774, 4.222], [1.35, 6.593, 0.297], [4.394, 7.152, 9.498], [4.711, 2.921, 10.323], [5.82, 9.773, 4.67], [9.759, 6.387, 3.817], [3.398, 0.584, 4.565], [7.529, 7.871, 5.154], [3.366, 1.07, 9.338], [1.085, 10.701, 3.181], [9.345, 2.297, 0.433], [5.732, 5.535, 0.338], [9.698, 9.84, 4.317], [8.05, 0.024, 8.836], [5.474, 5.809, 5.279], [7.19, 3.288, 9.356], [1.342, 10.372, 8.811], [7.179, 6.09, 2.769], [7.823, 2.174, 2.667], [7.845, 8.781, 2.832], [1.621, 2.229, 4.852], [4.718, 7.896, 6.7], [4.502, 5.169, 2.78], [1.374, 4.521, 9.6], [3.975, 5.231, 7.398], [0.976, 3.955, 7.087], [10.142, 8.983, 1.786], [5.931, 0.577, 10.368], [3.669, 10.178, 7.572], [6.214, 9.132, 9.331], [10.157, 0.395, 7.397], [10.772, 8.693, 7.425], [1.784, 9.147, 1.184], [0.735, 6.966, 5.55], [6.468, 4.067, 3.912]], "Si": [[0.303, 4.607, 8.387], [4.89, 1.519, 9.522], [4.87, 4.595, 6.245], [4.322, 10.187, 4.205], [6.791, 2.749, 7.831], [4.936, 8.523, 10.137], [7.064, 10.368, 9.96], [8.563, 8.822, 1.322], [0.41, 6.33, 4.098], [0.685, 7.345, 7.118], [6.368, 2.748, 2.997], [2.963, 10.476, 8.967], [9.319, 1.996, 2.016], [1.783, 7.594, 1.494], [0.415, 10.222, 7.476], [8.525, 0.472, 7.351], [1.541, 4.967, 0.208], [5.784, 5.568, 3.626], [10.385, 10.177, 2.903]]}}, "structure_relaxed_by_dft": {"cubic_cell_side_angstrom": 10.892, "positions_angstrom": {"Al": [[1.771, 3.77, 5.609], [2.5, 10.579, 1.789], [3.718, 2.74, 1.133], [6.207, 3.799, 10.871], [1.038, 3.472, 2.838], [4.715, 8.295, 2.198], [3.883, 6.856, 7.882], [8.241, 7.172, 3.657], [3.172, 8.953, 6.48], [7.915, 9.595, 4.703], [1.605, 0.455, 4.792], [5.704, 7.867, 5.259], [4.203, 5.69, 1.158], [7.355, 6.016, 0.962], [8.841, 3.457, 10.212], [3.656, 2.331, 4.16]], "O": [[9.822, 3.968, 8.915], [1.226, 7.118, 2.936], [7.942, 9.94, 0.328], [3.028, 1.131, 1.082], [3.093, 4.496, 0.556], [0.073, 6.174, 8.031], [8.072, 2.059, 7.164], [4.084, 9.925, 2.57], [3.422, 7.233, 1.562], [3.344, 9.008, 4.775], [5.591, 3.032, 1.548], [5.556, 8.326, 0.714], [2.805, 3.009, 2.748], [5.293, 1.799, 3.75], [6.163, 3.889, 6.841], [3.642, 9.534, 10.116], [3.683, 3.667, 5.434], [2.273, 7.658, 7.426], [0.665, 4.292, 1.342], [7.907, 4.457, 0.435], [5.541, 1.728, 8.032], [5.314, 7.402, 3.566], [9.549, 0.394, 2.196], [1.397, 10.293, 6.159], [7.88, 10.537, 6.143], [10.435, 2.631, 2.966], [8.377, 7.347, 0.664], [1.075, 4.759, 4.214], [1.347, 6.586, 0.291], [4.372, 7.142, 9.49], [4.703, 2.93, 10.298], [5.821, 9.748, 4.662], [9.748, 6.369, 3.781], [3.396, 0.576, 4.565], [7.514, 7.843, 5.141], [3.344, 1.088, 9.31], [1.092, 10.669, 3.183], [9.329, 2.257, 0.442], [5.733, 5.526, 0.33], [9.7, 9.767, 4.331], [8.044, 0.036, 8.802], [5.451, 5.812, 5.274], [7.182, 3.262, 9.342], [1.336, 10.346, 8.8], [7.163, 6.077, 2.755], [7.81, 2.176, 2.679], [7.832, 8.767, 2.824], [1.627, 2.206, 4.86], [4.684, 7.888, 6.692], [4.479, 5.165, 2.764], [1.371, 4.508, 9.579], [3.936, 5.229, 7.386], [0.961, 3.941, 7.068], [10.133, 8.958, 1.779], [5.924, 0.586, 10.339], [3.67, 10.161, 7.564], [6.203, 9.119, 9.292], [10.149, 0.413, 7.36], [10.719, 8.678, 7.417], [1.783, 9.139, 1.18], [0.723, 6.956, 5.543], [6.444, 4.073, 3.914]], "Si": [[0.293, 4.588, 8.371], [4.873, 1.527, 9.497], [4.845, 4.597, 6.24], [4.323, 10.164, 4.2], [6.776, 2.751, 7.809], [4.933, 8.513, 10.117], [7.057, 10.355, 9.925], [8.552, 8.808, 1.309], [0.419, 6.315, 4.088], [0.66, 7.33, 7.113], [6.354, 2.748, 3.0], [2.956, 10.463, 8.955], [9.303, 1.978, 2.031], [1.793, 7.586, 1.487], [0.408, 10.198, 7.467], [8.515, 0.487, 7.316], [1.534, 4.96, 0.206], [5.757, 5.575, 3.616], [10.375, 10.134, 2.916]]}}, "run_times": ["melt and quench on the learned potential PET-MAD-S 1.6, 3 runs (97 atoms): 6,291 to 6,544 s each on 4 vCPUs (AMD EPYC).", "r²SCAN+rVV10 relaxation in VASP, 6 runs (97 atoms): 187 to 283 s each on 16 vCPUs (AMD EPYC, Intel Xeon).", "r²SCAN response to a field in VASP, 4 runs (97 atoms): 554 to 899 s each on 16 vCPUs (AMD EPYC, Intel Xeon).", "r²SCAN+rVV10 force constants in VASP, 4 runs (97 atoms): 357 to 645 s each on 16 vCPUs (AMD EPYC, Intel Xeon).", "r²SCAN+rVV10 elastic constants in VASP, 6 runs (97 atoms): 476 to 868 s each on 16 vCPUs (AMD EPYC, Intel Xeon).", "HSE06 levels in VASP, 4 runs (97 atoms): 97 to 128 s each on 16 vCPUs (AMD EPYC).", "r²SCAN optical spectrum in VASP, 4 runs (97 atoms): 297 to 627 s each on 16 vCPUs (AMD EPYC, Intel Xeon).", "melt and quench on the learned potential PET-MAD-S 1.6 (with VASP's single points, to correct its pressure), 3 runs (97 atoms): 6,417 to 6,493 s each on 4 vCPUs (AMD EPYC).", "r²SCAN response to a field in VASP (again, by damped steps, as the Born charges had missed their sum rule), 2 runs (97 atoms): 1,303 to 1,658 s each on 16 vCPUs (AMD EPYC)."]}